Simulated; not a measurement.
{"formula": "NaBaScBr6", "space_group": "P-31c", "property": "electric field gradients and quadrupole couplings", "method": {"name": "r²SCAN+rVV10", "program": "dft", "known_error": "In our tests on 74 crystals, 83 quadrupole couplings of various elements lay typically 10% from the measured ones, and within 25% four times in five, though small ones can be far off."}, "notes": ["The gradients are for atoms at rest. Vzz is the tensor's principal value of largest size. A coupling is the size of eQVzz/h, for the isotope's tabulated quadrupole moment Q (Stone, IAEA, INDC(NDS)-0833, 2021).", "The remaining notes are on the crystal's structure and ground state.", "The gap of a halide in r²SCAN+rVV10 is typically 25 to 35% too narrow, by our tests."], "values": {"sites": {"Na": {"Vzz_1e21_V_per_m2": 0.136, "asymmetry": 0.0, "isotope": "23Na", "quadrupole_coupling_size_MHz": 0.342, "highest_NQR_line_MHz": 0.171}, "Ba": {"Vzz_1e21_V_per_m2": 0.155, "asymmetry": 0.0, "isotope": "137Ba", "quadrupole_coupling_size_MHz": 0.887, "highest_NQR_line_MHz": 0.443}, "Sc": {"Vzz_1e21_V_per_m2": -0.23, "asymmetry": 0.0, "isotope": "45Sc", "quadrupole_coupling_size_MHz": 1.22, "highest_NQR_line_MHz": 0.261}, "Br": {"Vzz_1e21_V_per_m2": 12.8, "asymmetry": 0.44, "Vzz_axis": "towards a neighbouring Sc", "isotope": "79Br", "quadrupole_coupling_size_MHz": 95.2, "highest_NQR_line_MHz": 49.1}}}, "structure": {"cell": {"a": 7.239, "c": 13.366}, "sites": [["Na", "2c", "1/3", "2/3", 0.25], ["Ba", "2b", 0, 0, 0], ["Sc", "2d", "2/3", "1/3", 0.25], ["Br", "12i", 0.0256, 0.3793, 0.6343]], "relaxed_in": "r²SCAN+rVV10", "starting_structure": "a calculated one from the Alexandria database"}, "ground_state": {"method": "r²SCAN+rVV10", "program": "dft", "energy_above_hull_meV_per_atom": 55, "magnetic_order": "none"}, "notes_on_the_results": {"notes": ["By Löwdin's projections, Br's p orbital along the axis of Vzz holds 1.75 electrons, and the two across it 1.88 each on average. These counts move charge from anions to cations, so they compare only between sites with like neighbours, and to about 0.03 electron. In our tests an imbalance of under 0.2 electron followed the gradient poorly."]}, "run_times": {"this_property": ["r²SCAN+rVV10 single point with electric field gradients (18 atoms, 75 k-points): 13 s on 16 vCPUs (Intel Xeon).", "r²SCAN+rVV10 single point (18 atoms, 75 k-points): 17 s on 16 vCPUs (Intel Xeon).", "Together these used 8.0 vCPU-minutes."]}}